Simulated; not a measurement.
{"formula": "Cs4TlNp3O12", "space_group": "Im-3m", "property": "refractive index and optical absorption", "method": {"name": "r²SCAN by independent particles, moved to HSE06's gap, without excitons, local fields, phonons or spin–orbit coupling", "program": "dft", "known_error": "We have no test on magnets, and in our tests on 54 other crystals with direct gaps over 1.2 eV, it missed the refractive index measured below the gap by 3% on average."}, "notes": ["Spin–orbit coupling, which is left out, splits a partly filled f shell, and may change the gap and this spectrum markedly.", "The onsets share the error of HSE06's gap. We have no test on such magnets, and in our tests on four magnetic dioxides of actinides HSE06 missed the measured gap by 0.3 eV on average.", "The remaining notes are on the crystal's structure and ground state.", "A partly filled 5f shell has several states in r²SCAN, and a calculation can end in one that is up to 0.1 eV per atom above the lowest, with another gap and another ranking of the magnetic orders.", "The ground state's moments on neptunium are the spins alone, without the orbital moments that spin–orbit coupling brings. The real moments on neptunium, and their order, may be quite different, or they may vanish.", "r²SCAN puts the filled 5f levels of neptunium too high and the empty ones too low, so the real gap may be much wider than r²SCAN's, as it was by 1.5 to 2 eV in our tests of three dioxides.", "With spin–orbit coupling a gap in r²SCAN is usually too narrow, so it needn't be nearer the real one than the gap without.", "r²SCAN can choose the wrong magnetic order, or give one to a crystal that really has none."], "caution": "Some of these results are doubtful; see the notes after them.", "values": {"refractive_index_at_long_wavelengths": 2.11, "electronic_permittivity": 4.45, "refractive_index_at_589_nm": 2.2, "abbe_number": null, "onset_of_direct_absorption_at_1_per_μm_eV": 3.48, "onset_above_band_gap_eV": 0.89, "onset_of_direct_absorption_at_10_per_μm_eV": 3.69, "direct_absorption_at_589_nm_per_μm": 0, "efficiency_of_an_ideal_solar_cell_0.5_μm_thick_by_direct_absorption_percent": 2.0}, "structure": {"cell": {"a": 8.975}, "sites": [["Cs", "8c", 0.25, 0.25, 0.25], ["Tl", "2a", 0, 0, 0], ["Np", "6b", 0, 0.5, 0.5], ["O", "12d", 0.25, 0, 0.5], ["O", "12e", 0.2952, 0, 0]], "relaxed_in": "r²SCAN", "starting_structure": "a calculated one from the Alexandria database"}, "ground_state": {"method": "r²SCAN", "program": "dft", "energy_above_hull_meV_per_atom": 36, "magnetic_order": "antiferromagnetic"}, "notes_on_the_results": {"notes": ["Every transition is moved up by 1.83 eV, which makes the least direct gap 2.60 eV, as in HSE06. That is also its band gap, to within 0.02 eV.", "The transition across r²SCAN's least direct gap, at N, is forbidden or nearly so: its Kane energy 2|p|²/m is under 0.01 eV. No transition at that point up to 3.0 eV higher has a mean Kane energy of 1 eV.", "Direct absorption that is under 1 per μm, but can still matter in a thick piece, begins at the least direct gap of 2.60 eV.", "Some polarisation reaches 1 per μm at 3.01 eV, but from 3.04 to 3.42 eV none does, and only at 3.49 eV do they all. In between, the strongest absorption falls back to 0.26 per μm, at 3.24 eV.", "Up to 10 eV, the mean ε₂, smoothed by 0.1 eV, has peaks of 4.4 at 4.1 eV, 2.5 at 4.8 eV and 4.7 at 6.9 eV.", "The mean index rises by 0.0777 from 656 to 486 nm, for an Abbe number of 15.4, which doesn't count, since the crystal absorbs at or near those wavelengths.", "Sunlight (AM1.5G) offers 5.1 mA/cm² above the band gap of 2.59 eV, of which a film 500 nm thick on a mirror, with no reflection at its front, absorbs 1.0. With only the radiative loss of a perfect absorber with that gap, a film's efficiency would be 2.0%. That is as uncertain as the absorption near the edge.", "The shift exceeds the gap that it corrects, so the strength of the absorption near the edge is uncertain. Where that absorption is strong, the index is uncertain too, even at long wavelengths. In a magnet one shift for all transitions is crude, and those within an ion's own shell, which colour many such crystals, are missing. Its magnetic order, with its orbitals, has less symmetry than the given structure, and so adds to any difference between polarisations. Domains, or warmth, would average that part out. With Tl and Np, spin–orbit coupling could lower the edge by anything from almost nothing to about 1.2 eV, and no value from this spectrum is corrected for that. If p, d or f levels of Tl and Np form a band edge, spin–orbit coupling mixes them, which can brighten a weak or forbidden transition, though not one that parity forbids, and can shrink the spread between polarisations. r²SCAN misplaces the f levels of Np, so the transitions from or to them are unreliable.", "The order of its spins splits polarisations that the given structure makes alike, so the spread of the onsets is unsure, and the birefringence may owe something to that order.", "A weaker band lies below the main absorption, and the onset at 1 per μm may be either's.", "The remaining notes are on the crystal's structure and ground state.", "A distortion to a lower symmetry strains the crystal by up to 0.3% and shifts atoms by up to 0.09 Å, which is averaged out in the structure that is given."]}, "run_times": {"this_property": ["HSE06 single point with band energies, 2 runs (20 atoms, 3×3×3 k-mesh, spin-polarised): 7.4 min (bands at 6 k-points) and 9.1 min (bands at 8 k-points) on 16 vCPUs (Intel Xeon).", "PBEsol+U single point, 2 runs (20 atoms, 2×2×2 k-mesh, spin-polarised): 29 to 35 s each on 4 vCPUs (Intel Xeon).", "PBEsol+U search for the lowest filling of the orbitals (20 atoms, 2×2×2 k-mesh, spin-polarised, light settings): 2.1 min on 4 vCPUs (Intel Xeon).", "r²SCAN single point with independent-particle optics, 2 runs (20 atoms, 5×5×5 k-mesh, spin-polarised): 50 s (1 k-point for the optics, 64 empty bands) and 9.5 min (108 empty bands, k·p interpolation between the k-points) on 16 vCPUs (Intel Xeon).", "Together these used 7.4 vCPU-hours."]}}